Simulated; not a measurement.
{"title": "Infrared bands before and after a step. Ligand exchange on a hydrogen-ended face, on Si(110), with one H on each top Si atom: SiMe₃(NMe₂) binds at Si–H and loses NMe₂ as HNMe₂", "sort": "ligand exchange on a hydrogen-ended face", "process": "Steps of this sort occur in an inhibitor's adsorption for area-selective deposition. These molecules and this surface are one of many combinations that were calculated for comparison, and need not be a working process.", "equation": "Si–H* + SiMe₃(NMe₂) → Si–SiMe₃* + HNMe₂", "notation": "A star marks what is bound to the surface. Me is methyl and NMe₂ is dimethylamido.", "surface": "Si(110), with one H on each top Si atom", "molecules": ["SiMe₃(NMe₂), (dimethylamino)trimethylsilane (DMATMS)", "HNMe₂, dimethylamine"], "series": [{"series": "on several surfaces: SiMe₃(NMe₂) binds at X–H and loses NMe₂ as HNMe₂", "what_changes": "the surface", "here": "Si(110), with one H on each top Si atom"}], "method": {"structures": "The slab was cut from the bulk crystal, with 5 atomic layers and an H-capped back. The lowest layer and its H are held. The cell has r²SCAN+rVV10's own lattice constants. A learned potential (or in a few steps a rule) proposed the step's product, and r²SCAN+rVV10 in our DFT code relaxed it and the surface before the step. Lower forms may exist. The periodic cell is 11.53 by 10.87 Å at 90°, with about 10 Å of vacuum along z. For this record each method relaxed all but the 24 held atoms again, in that same cell, by our quasi-Newton optimiser on VASP's forces, to 0.015 eV/Å unless a doubt says otherwise.", "dft": "Plane-wave PAW DFT in VASP 6.6.1, with a cutoff of 520 eV, a 2×2 mesh of k-points shifted from Γ by 0.5 and 0.5 of a step, Gaussian smearing of 0.01 eV, a dipole correction, and no spin unless a note says so. A value is r²SCAN+rVV10's unless it names another method.", "vibrations": "Each method's force constants are from central differences of its forces, at ±0.03 Å, or ±0.015 Å for an H on C, N, O, F or another H. Only the atoms whose positions are listed move: the added and the reacting groups, some other groups whose bond to H the step stretches, shortens or turns, and some of the atoms that hold them. The others are held in place, and atoms that a translation of the slab relates share their constants.", "bands": "A band gathers nearby modes with one assignment, and gives their summed intensity and their mean wavenumber, weighted by the intensities of r²SCAN+rVV10's modes. Another method's modes, and those with every moving H replaced by D, are matched by overlap, and left out where that is poor. Modes under 300 cm⁻¹ aren't given, nor the slab's own, nor most that are dark because like groups move out of phase. A band's coupling is the kinetic energy that the held neighbours would have as free masses, as a share of its own. It's stated from 4%, where the band is less sure, and the band is left out from 8%, or from 30% for a ligand's own motion. Some that are given still lie among the slab's own phonons, and would mix with them.", "assignments": "Our code makes the assignments, by each bond's share of the potential energy and the bends' kinetic energies. Shares are rough for bends, and for bonds in a ring or a bridge, so a name with a share under half is unsure too. “On” lists a group's bonded neighbours, and a dash says nothing of a bond's order. Symmetric and antisymmetric compare a bridge's bonds to like atoms, and otherwise the like bonds of the atom that is named first. A force constant is the Cartesian one between the bond's two atoms, along the bond, and not a valence one.", "intensities": "An intensity is the usual double-harmonic one, per mole of cells, for only the named directions of the field. The normal one is from the slope of the whole cell's dipole, so it includes the slab's screening, and is that for a field in the vacuum. That slope is found from the forces in fields of ±0.1 V/Å. The in-plane one sums both directions, from PBEsol's Born charges by perturbation theory, with no dipole correction. These are rough on so few k-points, and what their sum misses zero by is taken off the slab's own heavy atoms. ", "anharmonicity": "“With anharmonicity” is an estimate for stretches of H, which takes each bond as a Morse oscillator whose exponent is from DFT's forces at ±0.06 Å, with one exponent for all of a carbon's H. It's rough for hydrogen-bonded groups."}, "known_errors": ["Against 31 measured bands of groups on semiconductors, r²SCAN+rVV10's wavenumbers (with anharmonicity for stretches of H, and otherwise harmonic) are a median 0.6% off, or 12 cm⁻¹, with 12 too high. 30 are within 6%, and the worst is 7% off. Of 23 differences of 20 cm⁻¹ or more between like bands, 23 have the right sign, and their median error is 30%. That passed our marks, which were a median of 2.5%, nine in ten within 6%, four signs in five, and differences to 50%.", "Intensities weren't checked on surfaces. In 21 measured bands of 8 small gases, r²SCAN+rVV10's are a median 18% off, and lie between 0.7 and 1.6 times the measured ones, which are themselves unsure by 10 to 20%.", "On 10 structures, letting one more shell of atoms move moved the bands above 1200 cm⁻¹ by a median of under 0.1% (at most 0.9%), and moved or split the lower ones by a median 0.7% (at most 7.4%). The former's intensities of over 10 km/mol changed by a median of under 1% (at most 87%).", "On 10 structures, a cutoff of 800 eV with finer grids (or on a metal a finer k-mesh and semicore shells) moved the bands above 1200 cm⁻¹ by a median 0.4% (at most 0.9%), and moved or split the lower ones by a median 0.2% (at most 2.1%). The former's intensities of over 10 km/mol changed by a median 3% (at most 25%).", "Wavenumbers are unscaled, and are for this one structure at rest, with its periodic images moving in phase. Overtones, Fermi resonances, line widths, temperature, other conformers and sites, and coupling to groups that are held are all left out."], "before_the_step": {"moving_atoms": "Si₃H₃", "modes_given": "9 of 18", "bands": [{"assignment": "Si–H stretch of SiH on three Si", "at": "Si50 Si52 Si60", "modes": 3, "harmonic_per_cm": {"r²SCAN+rVV10": 2143, "rev-vdW-DF2": 2070, "PBEsol": 2083}, "range_per_cm": [2141, 2147], "with_anharmonicity_per_cm": 2063, "harmonic_with_D_per_cm": 1541, "bond_Å": {"r²SCAN+rVV10": 1.495, "rev-vdW-DF2": 1.508, "PBEsol": 1.508}, "force_constant_eV_per_Å2": 15.8}, {"assignment": "bend of SiH on three Si", "at": "Si50 Si52 Si60", "modes": 6, "harmonic_per_cm": {"r²SCAN+rVV10": 624, "rev-vdW-DF2": 603, "PBEsol": 587}, "range_per_cm": [615, 636], "harmonic_with_D_per_cm": 466}], "agreement": "rev-vdW-DF2's wavenumbers lie a mean 3.4% below r²SCAN+rVV10's. PBEsol's wavenumbers lie a mean 4.4% below r²SCAN+rVV10's.", "positions_Å": "Si50 5.77 9.52 13.63; Si52 9.61 9.52 13.63; Si60 11.53 5.43 13.63; H74 5.77 8.65 14.84; H76 9.61 8.65 14.84; H84 11.53 6.30 14.84"}, "after_the_step": {"moving_atoms": "Si₄C₃H₁₁", "modes_given": "33 of 54", "bands": [{"assignment": "antisymmetric C–H stretch of CH₃ on Si", "at": "C86 C90 C94", "modes": 6, "harmonic_per_cm": {"r²SCAN+rVV10": 3098, "rev-vdW-DF2": 3007, "PBEsol": 3031}, "range_per_cm": [3091, 3121], "with_anharmonicity_per_cm": 2970, "harmonic_with_D_per_cm": 2290, "normal_intensity_km_per_mol": {"r²SCAN+rVV10": 13, "rev-vdW-DF2": 13, "PBEsol": 7.7}, "in_plane_intensity_km_per_mol": {"PBEsol": 32}, "bond_Å": {"r²SCAN+rVV10": 1.093, "rev-vdW-DF2": 1.102, "PBEsol": 1.103}, "force_constant_eV_per_Å2": 30.3}, {"assignment": "symmetric C–H stretch of CH₃ on Si", "at": "C86 C90 C94", "modes": 3, "harmonic_per_cm": {"r²SCAN+rVV10": 3011, "rev-vdW-DF2": 2928, "PBEsol": 2942}, "with_anharmonicity_per_cm": 2883, "harmonic_with_D_per_cm": 2163, "normal_intensity_km_per_mol": {"r²SCAN+rVV10": 12, "rev-vdW-DF2": 12, "PBEsol": 7.2}, "in_plane_intensity_km_per_mol": {"PBEsol": 10}, "bond_Å": {"r²SCAN+rVV10": 1.094, "rev-vdW-DF2": 1.103, "PBEsol": 1.104}, "force_constant_eV_per_Å2": 30.0}, {"assignment": "Si–H stretch of SiH on three Si", "at": "Si60", "modes": 1, "harmonic_per_cm": {"r²SCAN+rVV10": 2220, "rev-vdW-DF2": 2151, "PBEsol": 2136}, "with_anharmonicity_per_cm": 2148, "harmonic_with_D_per_cm": 1595, "bond_Å": {"r²SCAN+rVV10": 1.486, "rev-vdW-DF2": 1.498, "PBEsol": 1.502}, "force_constant_eV_per_Å2": 16.4}, {"assignment": "Si–H stretch of SiH on three Si", "at": "Si50", "modes": 1, "harmonic_per_cm": {"r²SCAN+rVV10": 2172, "rev-vdW-DF2": 2099, "PBEsol": 2099}, "with_anharmonicity_per_cm": 2094, "harmonic_with_D_per_cm": 1561, "bond_Å": {"r²SCAN+rVV10": 1.491, "rev-vdW-DF2": 1.504, "PBEsol": 1.506}, "force_constant_eV_per_Å2": 16.0}, {"assignment": "antisymmetric deformation of CH₃ on Si", "at": "C86 C90 C94", "modes": 6, "harmonic_per_cm": {"r²SCAN+rVV10": 1439, "rev-vdW-DF2": 1399, "PBEsol": 1370}, "range_per_cm": [1429, 1454], "harmonic_with_D_per_cm": 1039, "normal_intensity_km_per_mol": {"r²SCAN+rVV10": 4.0, "rev-vdW-DF2": 3.8, "PBEsol": 5.2}, "in_plane_intensity_km_per_mol": {"PBEsol": 49}}, {"assignment": "umbrella of CH₃ on Si", "at": "C86 C90 C94", "modes": 3, "harmonic_per_cm": {"r²SCAN+rVV10": 1257, "rev-vdW-DF2": 1229, "PBEsol": 1199}, "range_per_cm": [1254, 1266], "harmonic_with_D_per_cm": 991, "normal_intensity_km_per_mol": {"r²SCAN+rVV10": 4.7, "rev-vdW-DF2": 3.8, "PBEsol": 5.5}, "in_plane_intensity_km_per_mol": {"PBEsol": 33}}, {"assignment": "rock of CH₃ on Si", "at": "C86 C90 C94", "modes": 3, "harmonic_per_cm": {"r²SCAN+rVV10": 850, "rev-vdW-DF2": 832, "PBEsol": 818}, "range_per_cm": [847, 852], "harmonic_with_D_per_cm": 710, "normal_intensity_km_per_mol": {"r²SCAN+rVV10": 83, "rev-vdW-DF2": 74, "PBEsol": 78}, "in_plane_intensity_km_per_mol": {"PBEsol": 190}}, {"assignment": "rock of CH₃ on Si", "at": "C86 C90 C94", "share_percent": 60, "mixed_with": "antisymmetric Si–C stretch of CH₃ on Si (31%)", "modes": 2, "harmonic_per_cm": {"r²SCAN+rVV10": 749, "rev-vdW-DF2": 733, "PBEsol": 726}, "normal_intensity_km_per_mol": {"r²SCAN+rVV10": 0.1, "rev-vdW-DF2": 0.1, "PBEsol": 0.1}, "in_plane_intensity_km_per_mol": {"PBEsol": 17}}, {"assignment": "antisymmetric Si–C stretch of CH₃ on Si", "at": "C86 C90 C94", "share_percent": 58, "mixed_with": "rock of CH₃ on Si (36%)", "modes": 2, "harmonic_per_cm": {"r²SCAN+rVV10": 691, "rev-vdW-DF2": 672, "PBEsol": 667}, "normal_intensity_km_per_mol": {"r²SCAN+rVV10": 0.0, "rev-vdW-DF2": 0.0, "PBEsol": 0.0}, "in_plane_intensity_km_per_mol": {"PBEsol": 9.6}, "bond_Å": {"r²SCAN+rVV10": 1.874, "rev-vdW-DF2": 1.886, "PBEsol": 1.878}, "force_constant_eV_per_Å2": 13.9}, {"assignment": "rock of CH₃ on Si", "at": "C86 C90 C94", "modes": 1, "harmonic_per_cm": {"r²SCAN+rVV10": 679, "rev-vdW-DF2": 669, "PBEsol": 650}, "harmonic_with_D_per_cm": 509, "normal_intensity_km_per_mol": {"r²SCAN+rVV10": 0.0, "rev-vdW-DF2": 0.0, "PBEsol": 0.0}, "in_plane_intensity_km_per_mol": {"PBEsol": 1.1}}, {"assignment": "symmetric Si–C stretch of CH₃ on Si", "at": "C86 C90 C94", "modes": 1, "harmonic_per_cm": {"r²SCAN+rVV10": 630, "rev-vdW-DF2": 611, "PBEsol": 621}, "harmonic_with_D_per_cm": 567, "normal_intensity_km_per_mol": {"r²SCAN+rVV10": 6.7, "rev-vdW-DF2": 5.6, "PBEsol": 5.2}, "in_plane_intensity_km_per_mol": {"PBEsol": 19}, "bond_Å": {"r²SCAN+rVV10": 1.875, "rev-vdW-DF2": 1.887, "PBEsol": 1.879}, "force_constant_eV_per_Å2": 13.9}, {"assignment": "bend of SiH on three Si", "at": "Si50 Si60", "modes": 4, "harmonic_per_cm": {"r²SCAN+rVV10": 628, "rev-vdW-DF2": 605, "PBEsol": 590}, "range_per_cm": [599, 660], "harmonic_with_D_per_cm": 470, "normal_intensity_km_per_mol": {"r²SCAN+rVV10": 1.3, "rev-vdW-DF2": 2.4, "PBEsol": 1.6}}], "strongest_left_out_for_their_coupling": ["Si–Si stretch of Si on three C and Si"], "agreement": "rev-vdW-DF2's wavenumbers lie a mean 2.7% below r²SCAN+rVV10's, and it agrees on the order of 14 of 14 pairs of bands 20 to 200 cm⁻¹ apart. PBEsol's wavenumbers lie a mean 3.6% below r²SCAN+rVV10's, and it agrees on the order of 14 of 14 pairs of bands 20 to 200 cm⁻¹ apart.", "positions_Å": "Si50 5.75 9.53 13.59; Si52 9.61 9.53 13.79; Si60 11.56 5.39 13.58; H74 5.70 8.63 14.78; H84 11.61 6.27 14.78; Si85 9.51 9.00 16.13; C86 10.15 10.58 16.94; H87 9.67 11.48 16.54; H88 9.91 10.52 18.01; H89 11.23 10.69 16.84; C90 7.76 8.75 16.75; H91 7.13 9.62 16.56; H92 7.82 8.62 17.84; H93 7.28 7.87 16.33; C94 10.55 7.59 16.79; H95 10.18 6.61 16.47; H96 10.49 7.63 17.88; H97 11.60 7.66 16.50"}, "difference_spectrum": {"about": "r²SCAN+rVV10's harmonic spectrum of the moving groups alone, after the step less before, for a field along the normal, with Gaussian lines 20 cm⁻¹ wide at half height. These are its largest peaks above 950 cm⁻¹ that come from the bands given, each as the km/mol of one line of the same height. A band that only shifts makes a loss beside a gain, though one of the two can be too low or too weak to be listed. Gases aren't included. Nor are any groups that were held, whose intensities can change by as much or more, as an adsorbate screens or turns them.", "peaks": [{"per_cm": 3095, "gain": 13, "mostly": "antisymmetric C–H stretch of CH₃ on Si"}, {"per_cm": 3011, "gain": 12, "mostly": "symmetric C–H stretch of CH₃ on Si"}, {"per_cm": 2220, "mostly": "Si–H stretch of SiH on three Si"}, {"per_cm": 2173, "mostly": "Si–H stretch of SiH on three Si"}, {"per_cm": 2147, "mostly": "Si–H stretch of SiH on three Si"}, {"per_cm": 1454, "gain": 3.7, "mostly": "antisymmetric deformation of CH₃ on Si"}, {"per_cm": 1266, "gain": 4.7, "mostly": "umbrella of CH₃ on Si"}], "held_groups": "By PBEsol's forces in fields of ±0.1 V/Å, and with each bond as a local mode, the held bonds' stretches' summed normal intensity goes from 70 to 57 km/mol for 9 Si–H."}, "run_times": ["r²SCAN+rVV10 relaxation in VASP, after a rough warm-up in PBEsol, 2 runs (84 to 96 atoms): 252 to 412 s each on 32 vCPUs (AMD EPYC).", "r²SCAN+rVV10 force constants and dipole derivatives by finite differences in VASP, after a rough warm-up in PBEsol, 7 runs (84 to 96 atoms): 1,475 to 4,931 s each on 32 vCPUs (AMD EPYC, Intel Xeon).", "r²SCAN+rVV10 forces in two fields along the normal in VASP, after a rough warm-up in PBEsol, 2 runs (84 to 96 atoms): 368 to 533 s each on 32 vCPUs (AMD EPYC).", "rev-vdW-DF2 relaxation in VASP, after a rough warm-up in PBEsol, 2 runs (84 to 96 atoms): 433 to 841 s each on 16 vCPUs (AMD EPYC).", "rev-vdW-DF2 force constants and dipole derivatives by finite differences in VASP, after a rough warm-up in PBEsol, 5 runs (84 to 96 atoms): 1,582 to 7,207 s each on 16 vCPUs (AMD EPYC, Intel Xeon).", "rev-vdW-DF2 forces in two fields along the normal in VASP, after a rough warm-up in PBEsol, 2 runs (84 to 96 atoms): 436 to 773 s each on 16 vCPUs (AMD EPYC, Intel Xeon).", "PBEsol relaxation in VASP, after a rough warm-up in PBEsol, 2 runs (84 to 96 atoms): 207 to 358 s each on 16 vCPUs (AMD EPYC).", "PBEsol force constants and dipole derivatives by finite differences in VASP, after a rough warm-up in PBEsol, 5 runs (84 to 96 atoms): 924 to 4,591 s each on 16 vCPUs (AMD EPYC).", "PBEsol Born charges by perturbation theory in VASP, after a rough warm-up in PBEsol, 2 runs (84 to 96 atoms): 1,031 to 1,892 s each on 16 vCPUs (AMD EPYC).", "PBEsol forces in two fields along the normal in VASP, after a rough warm-up in PBEsol, 2 runs (84 to 96 atoms): 273 to 338 s each on 16 vCPUs (AMD EPYC)."]}